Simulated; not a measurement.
{"formula": "Ba2Ni3As4", "space_group": "Fmmm", "property": "Bader charges", "method": {"name": "r²SCAN, with Bader's analysis of the density", "program": "our DFT code", "known_error": "In our tests on over 100 crystals, our DFT code's and VASP's mean charges of an element differed by 0.01 e in the median, and by about 0.3 e at most, in perchlorates, where our DFT code's match a calculation with all the electrons."}, "notes": ["A Bader charge is not an oxidation state: in a salt it's usually smaller, and in an alloy it also counts how the atoms share the space.", "Our own script averages the atoms' charges, and gives any maximum of the density on a bond between two like atoms of a non-metal or metalloid to those atoms.", "Electrons between the atoms, as in an electride, count as an atom's unless the density has a maximum there."], "values": {"mean_charges_e": {"Ba": 1.34, "Ni": -0.02, "As": -0.66}, "mean_basin_volumes_Å3": {"Ba": 27.6, "Ni": 14.6, "As": 26.6}}, "structure": {"cell": {"a": 5.809, "b": 9.833, "c": 14.384}, "sites": [["Ba", "8i", 0, 0, 0.3477], ["Ni", "4a", 0, 0, 0], ["Ni", "8e", 0.25, 0.25, 0], ["As", "16m", 0, 0.1651, 0.1141]], "relaxed_in": "r²SCAN", "starting_structure": "a calculated one from the Alexandria database"}, "ground_state": {"method": "r²SCAN", "program": "our DFT code", "energy_above_hull_meV_per_atom": 77, "magnetic_order": "none"}, "run_times": {"this_property": ["Our DFT code, r²SCAN single point with Bader charges (9 atoms, 448 k-points): 87 s on 4 vCPUs (Intel Xeon)."]}}